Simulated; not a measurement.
{"formula": "YMnInTe3", "space_group": "Cmcm", "property": "orbital make-up of the electronic states", "method": {"name": "r²SCAN+rVV10, with Löwdin's projections of the states", "program": "our DFT code", "known_error": "In our tests on 61 crystals, our DFT code and VASP agreed within 0.05 eV on a centre and 1 point on a share nine times in ten, but another choice of orbitals often changes a share by 10 to 60% of itself, and typically moves a centre by 0.1 eV, or by 0.3 for an early metal's d and 0.7 for a metal's p."}, "notes": ["Our DFT code projects the states on free atoms' orbitals, made orthogonal by Löwdin's method, and our own script averages over energy, so counts and shares are approximate.", "A shell's centre is the mean energy of the middle 80% of its filled states, over all its element's atoms, and its marks are the means around their 10% and 90% points. Its count includes its share of the bonds, so a formally empty shell has one too.", "Energies are from the valence-band top, and states are counted down to −12 eV, or −17 for Y 4d, In 5s, In 5p, Te 5s and Te 5p. A shell may have gaps between its marks, so its centre is a mean and needn't be a level. Weight in a distant band can pull a mark far out, and the centre too.", "The shares of the highest filled and the lowest empty state are means over any states that are degenerate with them. Those within 0.3 eV can differ, since a flatter band nearby can outweigh that state.", "The rest of the states lies in shells that aren't named, such as most elements' outer s, or in no orbital, as between the atoms. Most metals' empty p shells aren't projected on, so their neighbours' counts and shares take in part of that weight.", "The d shell of Y is wide enough to take in part of the neighbours' states, so its weight in the filled states can be too high.", "These states are calculated without spin–orbit coupling, which would split In 5p and Te 5p.", "The remaining notes are on the crystal's structure and ground state.", "Without a U, the gap in r²SCAN+rVV10 of a compound with moments on an open d shell can be several times too narrow.", "r²SCAN+rVV10 can choose the wrong magnetic order, or give one to a crystal that really has none."], "structure": {"cell": {"a": 4.351, "b": 15.004, "c": 11.546}, "sites": [["Y", "4a", 0, 0, 0], ["Mn", "4c", 0, 0.4632, 0.25], ["In", "4c", 0, 0.7565, 0.25], ["Te", "4c", 0, 0.0748, 0.25], ["Te", "8f", 0, 0.3614, 0.0584]], "relaxed_in": "r²SCAN+rVV10", "starting_structure": "a calculated one from the Open Quantum Materials Database"}, "values": {"filled_shells": {"Y 4d": {"electrons_per_atom": 1.9, "centre_eV": null, "lower_mark_eV": null, "upper_mark_eV": -1.0}, "Mn 3d": {"electrons_per_atom": 5.4, "centre_eV": -3.36, "lower_mark_eV": -4.2, "upper_mark_eV": -1.5}, "In 5s": {"electrons_per_atom": 1.9, "centre_eV": -3.43, "lower_mark_eV": -5.3, "upper_mark_eV": -0.7}, "In 5p": {"electrons_per_atom": 1.1, "centre_eV": null, "lower_mark_eV": null, "upper_mark_eV": -1.5}, "Te 5s": {"electrons_per_atom": 1.8, "centre_eV": -10.94, "lower_mark_eV": -11.5, "upper_mark_eV": -8.8}, "Te 5p": {"electrons_per_atom": 4.6, "centre_eV": -2.44, "lower_mark_eV": -4.4, "upper_mark_eV": -0.9}}, "shares_within_0.3_eV_of_the_valence_band_top_percent": {"Te 5p": 58, "In 5s": 24, "Mn 3d": 8, "Y 4d": 4, "Te 5s": 2, "In 5p": 1, "the rest": 3}, "shares_within_0.3_eV_of_the_conduction_band_bottom_percent": {"Mn 3d": 39, "Y 4d": 38, "Te 5p": 8, "In 5p": 7, "Te 5s": 1, "the rest": 7}, "shares_of_the_highest_filled_state_percent": {"Te 5p": 62, "In 5s": 24, "Mn 3d": 8, "Te 5s": 2, "Y 4d": 1, "In 5p": 1, "the rest": 3}, "shares_of_the_lowest_empty_state_percent": {"Y 4d": 40, "Mn 3d": 31, "In 5p": 12, "Te 5p": 8, "Te 5s": 1, "the rest": 8}}, "ground_state": {"method": "r²SCAN+rVV10", "program": "our DFT code", "energy_above_hull_meV_per_atom": 31, "magnetic_order": "antiferromagnetic"}, "notes_on_the_results": {"notes": ["Part of Y 4d lies far down, among the s bands, which pull its lower mark down to −9.1 eV, and can pull its centre too, which comes out at −2.88 eV, so neither is given as a value.", "Part of In 5p lies far down, among the s bands, which pull its lower mark down to −11.0 eV, and can pull its centre too, which comes out at −4.20 eV, so neither is given as a value."]}, "run_times": {"this_property": ["Our DFT code, r²SCAN+rVV10 single point with density of states (24 atoms, 36 k-points, 280-point k-mesh for the density of states, spin-polarised): 2.7 min on 16 vCPUs (AMD EPYC)."]}}